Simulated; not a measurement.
{"formula": "K2ZnMnF6", "space_group": "Fm-3m", "property": "band gap", "method": {"name": "HSE06, without phonons or spin–orbit coupling", "program": "dft"}, "notes": ["Whether the gap is direct is judged in the zone of the magnetic cell, which is twice as large as the crystal's primitive cell and folds its bands.", "Excitations within a partly filled d shell can absorb light far below this gap.", "The remaining notes are on the crystal's structure and ground state.", "r²SCAN+U can choose the wrong magnetic order, or give one to a crystal that really has none."], "values": {"band_gap_eV": 4.61, "gap_type": "direct", "least_direct_gap_eV": 4.61, "sizes_of_the_largest_moments_within_atomic_spheres_μB": {"Mn": 4.25}}, "structure": {"cell": {"a": 8.237}, "sites": [["K", "8c", 0.25, 0.25, 0.25], ["Zn", "4a", 0, 0, 0], ["Mn", "4b", 0.5, 0.5, 0.5], ["F", "24e", 0.2454, 0, 0]], "relaxed_in": "r²SCAN+U (U = 1.7 eV on Mn)", "starting_structure": "a calculated one from the Alexandria database"}, "ground_state": {"method": "r²SCAN+U", "program": "dft", "energy_above_hull_meV_per_atom": 1, "band_gap_eV": 3.48, "magnetic_order": "antiferromagnetic"}, "notes_on_the_results": {"on_the_method": {"known_error": "We have no test on such salts of divalent manganese, and in our tests on ten ionic halides without moments, to which it gave 4 to 6 eV, HSE06 was 1.1 to 2.6 eV narrower than the measured band gap."}}, "run_times": {"this_property": ["HSE06 single point (20 atoms, 32 k-points, spin-polarised): 17 s on 16 vCPUs (AMD EPYC)."]}}